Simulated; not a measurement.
{"formula": "LaAsO4", "space_group": "I4_1/a", "property": "point defect", "of": {"defect": "Si on As's site"}, "method": {"name": "HSE06 supercell at one k-point, with the atoms held where r²SCAN left them after a search in PBEsol, and corrected for its size", "program": "VASP 6.6.1, with our DFT code for the band gap and the permittivities, and pydefect 0.10.1 for the correction", "known_error": "Only two deep acceptors' levels were checked, which were 0.06 and 0.13 eV deeper than measured; it binds localised holes less deeply than our study in r²SCAN, by up to 2 eV in the widest gaps."}, "notes": ["Charges from +3 to −1 were calculated, in a supercell of 60 atoms whose images lie 10.1 Å apart. There, at one mean-value k-point, away from Γ, VASP relaxed 19 defect structures with PBEsol, and then, with r²SCAN, the best at each charge that the defect held. A relaxation stops, often at its first step in the second functional, once it is predicted to gain under 4 meV more in the first or 8 meV in the second, and that gain is counted. One that runs out of steps may have up to 50 meV left. The size correction (after Kumagai and Oba) uses a static permittivity of 12.6 to 15.5 by axis.", "This Si has no valence electron left to give once the defect's charge is −1, so at +1 the further holes are on the host's atoms. Only the nearest neighbours are listed, so longer bonds may be left out.", "The remaining notes are on the crystal's structure and ground state.", "A real form can lie above another if it is made at high pressure or temperature. DFT can also misrank two forms, as r²SCAN puts rutile above anatase, and hcp Co above bcc.", "The gap in r²SCAN is typically 20 to 30% too narrow, by our tests."], "caution": "Some of these results are doubtful; see the notes after them.", "values": {"host_band_gap_eV": 6.28, "stable_charges": null, "transition_levels": [{"charges": "+2/+1", "above_valence_band_eV": null, "below_conduction_band_eV": null}, {"charges": "+1/0", "above_valence_band_eV": null, "below_conduction_band_eV": null}, {"charges": "0/-1", "above_valence_band_eV": 1.25, "below_conduction_band_eV": 5.02}]}, "structure": {"origin_choice": 2, "cell": {"a": 5.189, "c": 11.881}, "sites": [["La", "4a", 0, 0.25, 0.125], ["As", "4b", 0, 0.25, 0.625], ["O", "16f", 0.129, 0.0061, 0.7014]], "relaxed_in": "r²SCAN", "starting_structure": "a calculated one from the Materials Project"}, "ground_state": {"method": "r²SCAN", "program": "our DFT code", "energy_above_hull_meV_per_atom": 8, "magnetic_order": "none"}, "notes_on_the_results": {"notes": ["VASP then ran HSE06 on five of the defect's structures and on the perfect cell, with the atoms held. Those are the states that were stable in r²SCAN or might become so, and the hybrid hasn't tested any other charge. The valence-band top is the perfect cell's highest level, moved by r²SCAN's step from its k-point to the true top, and the gap of 6.3 eV is HSE06's by our DFT code.", "The study in r²SCAN has these doubts. The closed shell at a charge of +1 came out unstable beside a stable open one, from whose structure it wasn't started. So a lower form or spin of it may have been missed, and its energy and levels aren't settled. By this method a hole also traps itself in the perfect crystal, by 0.72 eV, so no more than the rest of its depth binds it to the defect. The hybrid ran only on its structures, so a level beside a charge of +1 isn't settled here either.", "As the Fermi level rises through the gap, the defect's charge seems to go from +2 to +1, then 0, then −1. (+2/+1) isn't settled, and came out 0.90 eV above the valence-band top and 5.38 eV below the conduction-band bottom. (+1/0) isn't settled, and came out 1.16 eV above the valence-band top and 5.11 eV below the conduction-band bottom. (0/−1) lies 1.25 eV above the valence-band top and 5.02 eV below the conduction-band bottom.", "Counting from the valence-band top, the study from r²SCAN's energies, in the same gap, has (+2/0) unsettled at 0.71 eV; (0/−1) at 1.68 eV. That study's energy at a charge of 0 isn't plain r²SCAN's, whose self-interaction tends to spread a carrier. The trapped hole's energy is taken from its orbital, as calculated in the same structure without that carrier. Not all of that study's levels are settled.", "At a charge of −1, it has 4 O at 1.65 Å, where As had 4 O at 1.70 Å. At a charge of 0, with one unpaired electron and 68% of the atoms' spin on one O, it has 4 O at 1.62 to 1.70 Å, where As had 4 O at 1.70 Å. At a charge of +1, it has 5 O at 1.61 to 1.89 Å, where As had 4 O at 1.70 Å, and lies 0.7 Å off the site, and one O atom has moved 1.1 Å off its site, and two O have formed a bond of 1.53 Å. At a charge of +2, with one unpaired electron and 69% of the atoms' spin on one O, it has 4 O at 1.58 to 1.72 Å, where As had 4 O at 1.70 Å (of which 1 O is now 2.23 Å away), and lies 1.0 Å off the site, and one O atom has moved 1.2 Å off its site, and two O have formed a bond of 1.40 Å.", "At a charge of +2, HSE06 leaves a force of 1.0 eV/Å, net of any in the perfect cell, on an atom, so that state might gain up to some tenths of an eV by relaxing. With self-interaction taken out, the study in r²SCAN traps a hole 1.68 eV from the valence-band top, at a charge of 0. Methods can differ by half an eV or more on such a carrier, even on one structure.", "Much of the conduction-band bottom lies on La, whose 4f levels r²SCAN misplaces, so the defect's levels are less sure than usual.", "HSE06 often makes so wide a gap too narrow, by a few tenths of an eV or, in the widest, by over 2 eV, so levels may lie further from one edge or both than is given, and one just inside the true gap may be missed.", "The remaining notes are on the crystal's structure and ground state.", "The crystal lies 8 meV per atom above another structure of this formula, one from the Materials Project in space group P2_1/c."]}, "run_times": {"this_property": ["Our DFT code, r²SCAN single point (12 atoms, 75 k-points): 8 s on 4 vCPUs (Intel Xeon).", "Our DFT code, HSE06 single point with band energies (12 atoms, 32 k-points, bands at 4 k-points): 36 s on 16 vCPUs (Intel Xeon).", "Our DFT code, r²SCAN single point with band energies (12 atoms, 128 k-points, bands at 4 k-points): 7 s on 4 vCPUs (Intel Xeon).", "Our DFT code, r²SCAN DFPT Γ-point phonons, permittivity and Born charges with their ground state (12 atoms, 75 k-points, further k-points of its own for the field's response): 13 s on 16 vCPUs (AMD EPYC).", "pydefect, finite-size charge corrections, 28 runs: 2 to 3 s each on 4 vCPUs (AMD EPYC), summing to 70 s.", "Its runs, timed or not, include those on the perfect crystal, and the semilocal search for the defect's structures."]}}